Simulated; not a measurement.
{"formula": "HfRh5Ge", "space_group": "P4/mmm", "property": "orbital make-up of the electronic states", "method": {"name": "r²SCAN, with Löwdin's projections of the states", "program": "our DFT code", "known_error": "In our tests on 61 crystals, our DFT code and VASP agreed within 0.05 eV on a centre and 1 point on a share nine times in ten, but another choice of orbitals often changes a share by 10 to 60% of itself, and typically moves a centre by 0.1 eV, or by 0.3 for an early metal's d and 0.7 for a metal's p."}, "notes": ["Our DFT code projects the states on free atoms' orbitals, made orthogonal by Löwdin's method, and our own script averages over energy, so counts and shares are approximate.", "A shell's centre is the mean energy of the middle 80% of its filled states, over all its element's atoms, and its marks are the means around their 10% and 90% points. Its count includes its share of the bonds, so a formally empty shell has one too.", "Energies are from the Fermi level, and states are counted down to −12 eV, or −17 for Hf 5d, Ge 4s and Ge 4p. A shell may have gaps between its marks, so its centre is a mean and needn't be a level. Weight in a distant band can pull a mark far out, and the centre too.", "Densities of states are of both spins, and are converged to about 5%, except beside narrow peaks and in dips. Those at the Fermi level are averaged over about 0.1 eV, so beside a steep edge they take in its tail.", "The rest of the states lies in shells that aren't named, such as most elements' outer s, or in no orbital, as between the atoms. Most metals' empty p shells aren't projected on, so their neighbours' counts and shares take in part of that weight.", "These states are calculated without spin–orbit coupling, which would split Hf 5d."], "values": {"filled_shells": {"Hf 5d": {"electrons_per_atom": 2.8, "centre_eV": -2.71, "lower_mark_eV": -4.7, "upper_mark_eV": -0.5}, "Rh 4d": {"electrons_per_atom": 8.3, "centre_eV": -2.47, "lower_mark_eV": -4.6, "upper_mark_eV": -0.7}, "Ge 4s": {"electrons_per_atom": 1.3, "centre_eV": -9.58, "lower_mark_eV": -10.3, "upper_mark_eV": -4.5}, "Ge 4p": {"electrons_per_atom": 2.8, "centre_eV": -3.89, "lower_mark_eV": -5.6, "upper_mark_eV": -0.8}}, "states_at_the_fermi_level_per_eV_per_atom": 0.72, "mean_states_per_eV_per_atom_in_ranges_from_the_fermi_level": {"−1.5 to 0 eV": 1.28, "−0.3 to 0 eV": 0.86, "0 to 0.3 eV": 0.73, "0 to 1.5 eV": 0.45}, "shares_at_the_fermi_level_percent": {"Rh 4d": 75, "Hf 5d": 9, "Ge 4p": 6, "the rest": 10}, "states_at_the_fermi_level_per_eV_per_atom_of_its_element": {"Hf 5d": 0.46, "Rh 4d": 0.75, "Ge 4s": 0.021, "Ge 4p": 0.29}}, "structure": {"cell": {"a": 4.004, "c": 6.659}, "sites": [["Hf", "1a", 0, 0, 0], ["Rh", "1c", 0.5, 0.5, 0], ["Rh", "4i", 0, 0.5, 0.2843], ["Ge", "1d", 0.5, 0.5, 0.5]], "relaxed_in": "r²SCAN", "starting_structure": "a calculated one from the Alexandria database"}, "ground_state": {"method": "r²SCAN", "program": "our DFT code", "energy_above_hull_meV_per_atom": 78, "magnetic_order": "none"}, "notes_on_the_results": {"notes": ["Within 1.5 eV of the Fermi level the density of states, per eV and atom and averaged over about 0.1 eV, is highest (1.92) at the lower end of that range. Within 1.5 eV of the Fermi level it is lowest (0.076) at the upper end of that range."]}, "run_times": {"this_property": ["Our DFT code, r²SCAN single point with density of states (7 atoms, 486 k-points, 2,560-point k-mesh for the density of states): 68 s on 4 vCPUs (Intel Xeon)."]}}